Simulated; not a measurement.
{"property": "binding energies and charge levels of a defect pair", "host": "polar orthorhombic HfO₂", "formula": "HfO2", "space_group": "Pca2_1", "defect": "Mg on a site of Hf next to Y on a site of Hf", "symbol": "Mg_Hf–Y_Hf", "method": "The defects' values and the gaps are calculated by DFT, and not measured. The main ones are the hybrid HSE06's, with PBE0's and r²SCAN's beside them where those were obtained. The program is the DFT code, a plane-wave PAW code, at 420 eV, with one mean-value k-point in each supercell. In every functional the cell is held at r²SCAN's lattice, and the host's sites and the distances between them are r²SCAN's. At each charge r²SCAN relaxed many starts in the small cell (sites, bonds made or broken, spins and random moves), and the best of those in the main cell. HSE06 then relaxed the best few at the charges that might be stable, with further starts where a carrier might settle on one atom. PBE0, whose gap is wider, relaxed HSE06's lowest states again. Charged cells have Kumagai and Oba's correction (Phys. Rev. B 89, 195205), by our own code, with the static permittivity. Band edges are the perfect crystal's in the same functional, a hybrid's from a coarse mesh plus r²SCAN's change to a fine one, and they aren't shifted to the measured gap. As a check of the size, r²SCAN's lowest structures were relaxed again in the large cell. There is no spin–orbit coupling, dispersion term or vibrational energy. Each run's spin is collinear and fixed. Open shells with no net spin were tried only on dangling bonds in a covalent crystal, or where some moments had turned over by themselves. Holes on separate anions were mostly tried only with parallel spins, so their net spin is undecided.", "known_error": "Against 60 measured levels of pairs, most of them in Si and none a deep one in an oxide, this method's HSE06 missed by 0.09 eV on average and by at most 0.42, so close levels or spins may be in the wrong order, and 14 of the 60 came out metastable or at or beyond a band's edge. Against 18 measured binding energies HSE06 missed by 0.21 eV on average and by at most 0.74, nearly always binding too strongly. Other functionals' values weren't checked against measurements. Levels in wide-gap oxides and nitrides are probably less sure, since they move with the share of exact exchange. The large cell moved about 95% of r²SCAN's levels and bindings by 0.09 eV or less, though it tends to move a layered host's further. Searching 61 defects again, with three times the random moves, found a lower state in HSE06 for 5 of them, by 0.2 to 0.5 eV, and at 7 of 183 stable charges.", "definitions": "The two parts are nearest neighbours of their kinds of site, and an interstitial lies beside its partner or on an atom beside it. A binding energy is the separate parts' energy less the pair's, so it's positive where they attract. At a fixed charge the parts share it in the cheapest way that their counted states allow, which may leave a hole (h⁺) or an electron (e⁻) to the crystal. At a given Fermi level each has its own stable charge, and electrons come and go at that level. A neutral defect is the lowest of its neutral state and its charged ones with their carriers given to the crystal, at the band's edge or self-trapped. Each charge has the lowest sites, shape and spin that were found for it, so a level may join states on unlike sites. Levels are thermodynamic. Stable charges, structures and unlabelled values are HSE06's. A level at or just beyond an edge is of a localised state, and may lie inside the real gap, above all where HSE06's is too narrow. Another functional's values are for the same charges, from its own valence band, and may lie outside its own gap. They're left out where no such state was obtained in it, or its lowest isn't counted. A state isn't counted if a carrier has over 30% of its weight spread on the far half of the atoms, so shallow, hydrogen-like levels are missing, and such a donor or acceptor shows as charged across the gap. Nor is one in which the host breaks down at an extreme charge, by joining its anions with more holes than the parts bring or by further atoms leaving their sites, though most that have a milder charge's shape do count, as do most pairs with v_O at +2. Such states weren't searched in full. A state's energy is its cell's less the perfect cell's, with its electrons exchanged at the valence band's top and no reservoir for its atoms. Its nearest atoms are in Å from its middle. An atom's moment is the spin in its share of the cell, which can be a neighbour's dangling bond's. A small v is a vacancy.", "notes_with_values_in_HSE06_unless_they_name_another_method": ["At charges of +5 and above the search is much less sure in this polar host. In HSE06, like defects in polar HfO₂ and Hf₀.₅Zr₀.₅O₂ differed there by up to 2 eV.", "Some of these results are doubtful; see the notes after them."], "band_gap_eV": {"HSE06": 6.08, "PBE0": 6.85, "r2SCAN": 4.94}, "binding_energies": {"at_fixed_charge": [{"reaction": "Mg_Hf(+1) + Y_Hf(-1) → Mg_Hf–Y_Hf(0)", "binding_eV": {"HSE06": 0.89, "PBE0": 0.9, "r2SCAN": 0.86, "r2SCAN_in_the_large_cell": 0.9}}, {"reaction": "Mg_Hf(0) + Y_Hf(-1) → Mg_Hf–Y_Hf(-1)", "binding_eV": {"HSE06": 0.73, "PBE0": 0.74, "r2SCAN": 0.7, "r2SCAN_in_the_large_cell": 0.7}}, {"reaction": "Mg_Hf(-2) + Y_Hf(-1) → Mg_Hf–Y_Hf(-3)", "binding_eV": {"HSE06": -0.26, "PBE0": -0.26, "r2SCAN": -0.25, "r2SCAN_in_the_large_cell": -0.29}}], "by_fermi_level_in_HSE06": [{"fermi_level": "the host's own trapped hole's", "reaction": "Mg_Hf(+1) + Y_Hf(+1) + 2 e⁻ → Mg_Hf–Y_Hf(0)", "doubt": "Undecided, since in HSE06 it would move by -1.7 eV with the rearranged states that aren't counted.", "binding_eV": {"HSE06": 0.46}}, {"fermi_level": "mid-gap", "reaction": "Mg_Hf(-2) + Y_Hf(-1) → Mg_Hf–Y_Hf(-3)", "binding_eV": {"HSE06": -0.26}}, {"fermi_level": "the conduction band's bottom", "reaction": "Mg_Hf(-2) + Y_Hf(-1) → Mg_Hf–Y_Hf(-3)", "binding_eV": {"HSE06": -0.26}}], "between_neutral_defects_in_HSE06": {"binding_eV": {"HSE06": 1.07}, "with_their_carriers_in_the_crystal": []}}, "stable_charges_in_HSE06": [0, -1, -3], "charge_transition_levels": [{"transition": "(0/-1)", "above_valence_band_eV": {"HSE06": 0.92, "PBE0": 1.31, "r2SCAN": 0.25, "r2SCAN_in_the_large_cell": 0.26}, "below_conduction_band_in_HSE06_eV": 5.16}, {"transition": "(-1/-3)", "above_valence_band_eV": {"HSE06": 1.63, "PBE0": 2.02, "r2SCAN": 0.76, "r2SCAN_in_the_large_cell": 0.77}, "below_conduction_band_in_HSE06_eV": 4.45}], "levels_of_metastable_charges_between": [{"transition": "(-1/-2)", "above_valence_band_eV": {"HSE06": 1.87, "r2SCAN": 0.83}, "below_conduction_band_in_HSE06_eV": 4.22}, {"transition": "(-2/-3)", "above_valence_band_eV": {"HSE06": 1.4, "r2SCAN": 0.69}, "below_conduction_band_in_HSE06_eV": 4.69}], "parts_alone": {"Mg_Hf": {"stable_charges_in_HSE06": [1, 0, -2], "charge_transition_levels": [{"transition": "(+1/0)", "above_valence_band_eV": {"HSE06": 0.76, "PBE0": 1.15, "r2SCAN": 0.08, "r2SCAN_in_the_large_cell": 0.05}, "below_conduction_band_in_HSE06_eV": 5.32}, {"transition": "(0/-2)", "above_valence_band_eV": {"HSE06": 1.14, "PBE0": 1.52, "r2SCAN": 0.28, "r2SCAN_in_the_large_cell": 0.28}, "below_conduction_band_in_HSE06_eV": 4.95}], "levels_of_metastable_charges_between": [{"transition": "(0/-1)", "above_valence_band_eV": {"HSE06": 1.17, "PBE0": 1.55, "r2SCAN": 0.16, "r2SCAN_in_the_large_cell": 0.16}, "below_conduction_band_in_HSE06_eV": 4.91}, {"transition": "(-1/-2)", "above_valence_band_eV": {"HSE06": 1.1, "PBE0": 1.49, "r2SCAN": 0.41, "r2SCAN_in_the_large_cell": 0.4}, "below_conduction_band_in_HSE06_eV": 4.98}]}, "Y_Hf": {"stable_charges_in_HSE06": [1, 0, -1], "charge_transition_levels": [{"transition": "(+1/0)", "above_valence_band_eV": {"HSE06": 0.45, "PBE0": 0.83, "r2SCAN": -0.12, "r2SCAN_in_the_large_cell": -0.1}, "below_conduction_band_in_HSE06_eV": 5.64}, {"transition": "(0/-1)", "above_valence_band_eV": {"HSE06": 0.59, "PBE0": 0.96, "r2SCAN": 0.01, "r2SCAN_in_the_large_cell": 0.03}, "below_conduction_band_in_HSE06_eV": 5.5}]}}, "states": [{"method": "HSE06", "charge": 0, "stable_for_fermi_levels_eV": [0.0, 0.92], "net_spin_μB": 1, "structure": "One Mg lies 0.35 Å from a 7-fold site of Hf, with 7 O at 1.98 to 2.45 Å. One Y lies on a 7-fold site of Hf, with 7 O at 2.13 to 2.99 Å. Those two atoms are 4.03 Å apart. Of the host's other atoms, these have drawn together: O–O from 2.72 to 1.46 Å. Its largest moments, in μB, are 0.80 on O.", "energy_eV": {"HSE06": 25677.833}, "of_which_Kumagai_Oba_correction_eV": 0, "nearest_atoms": ["Mg 1.34 -1.51 -0.03", "Y -1.34 1.51 0.03", "O -0.04 -2.17 1.23", "O 1.38 0.28 -0.89", "O 2.49 -2.56 -1.36", "O 2.61 -2.53 1.25", "O -2.07 -0.31 -0.81", "O -2.72 2.59 1.26", "O -0.24 -2.22 -1.37", "O -0.09 2.79 -1.34", "O -0.54 0.47 1.87", "O 2.82 0.03 -0.87", "O -2.88 2.58 -1.34", "O -0.02 2.97 1.26", "O 2.01 -0.07 1.83"], "next_state_found": {"method": "HSE06", "higher_by_eV": {"HSE06": 0.21}, "net_spin_μB": 1, "structure": "One O lies between the sites, with 1 O at 1.46 Å, 1 Mg at 1.94 Å and 1 Y at 2.38 Å. One Mg lies 0.49 Å from a 7-fold site of Hf, with 6 O at 1.94 to 2.46 Å. One Y lies on a 7-fold site of Hf, with 8 O at 2.13 to 2.93 Å. A 3-fold site of O is empty, 1.09 Å from the O, 2.41 Å from the Mg and 2.17 Å from the Y. Of the host's other atoms, these have drawn together: O–Hf from 3.43 to 2.73 Å. Its largest moments, in μB, are 0.64 on O and 0.32 on O."}}, {"method": "HSE06", "charge": -1, "stable_for_fermi_levels_eV": [0.92, 1.63], "net_spin_μB": 0, "structure": "One Mg lies 0.31 Å from a 7-fold site of Hf, with 7 O at 1.98 to 2.38 Å. One Y lies on a 7-fold site of Hf, with 7 O at 2.13 to 3.05 Å. Those two atoms are 3.99 Å apart. Of the host's other atoms, these have drawn together: O–O from 2.72 to 1.46 Å.", "energy_eV": {"HSE06": 25678.754}, "of_which_Kumagai_Oba_correction_eV": 0.36, "nearest_atoms": ["Mg 1.36 -1.46 0.06", "Y -1.36 1.46 -0.06", "O -0.09 -2.23 1.15", "O 1.36 0.24 -0.97", "O 2.60 -2.64 1.18", "O -2.11 -0.36 -0.89", "O -2.75 2.53 1.18", "O 2.46 -2.59 -1.42", "O 1.91 -0.24 1.81", "O -0.69 0.45 1.82", "O -0.12 2.74 -1.43", "O 2.80 -0.01 -0.94", "O -0.01 2.87 1.17", "O -2.92 2.53 -1.42", "O -0.28 -2.28 -1.46"], "next_state_found": {"method": "HSE06", "higher_by_eV": {"HSE06": 0.24}, "net_spin_μB": 0, "structure": "One O lies between the sites, with 1 O at 1.46 Å, 1 Mg at 1.93 Å and 1 Y at 2.28 Å. One Mg lies 0.35 Å from a 7-fold site of Hf, with 7 O at 1.93 to 2.38 Å. One Y lies on a 7-fold site of Hf, with 8 O at 2.14 to 2.92 Å. A 3-fold site of O is empty, 1.03 Å from the O, 2.35 Å from the Mg and 2.22 Å from the Y."}}, {"method": "HSE06", "charge": -2, "stable_for_fermi_levels_eV": null, "net_spin_μB": 1, "structure": "One Mg lies on a 7-fold site of Hf, with 7 O at 2.06 to 2.52 Å. One Y lies on a 7-fold site of Hf, with 7 O at 2.14 to 2.38 Å. Those two atoms are 3.91 Å apart. Its largest moments, in μB, are 0.85 on O.", "energy_eV": {"HSE06": 25680.619}, "of_which_Kumagai_Oba_correction_eV": 0.857}, {"method": "HSE06", "charge": -3, "stable_for_fermi_levels_eV": [1.63, 6.08], "net_spin_μB": 0, "structure": "One Mg lies on a 7-fold site of Hf, with 7 O at 2.07 to 2.55 Å. One Y lies on a 7-fold site of Hf, with 7 O at 2.14 to 2.34 Å. Those two atoms are 3.80 Å apart.", "energy_eV": {"HSE06": 25682.015}, "of_which_Kumagai_Oba_correction_eV": 1.52, "nearest_atoms": ["Mg 1.48 0.03 -1.20", "Y -1.48 -0.03 1.20", "O 0.53 1.65 -2.06", "O 0.09 -1.09 -0.13", "O 1.98 0.97 0.63", "O -0.64 1.81 0.48", "O 3.19 0.98 -2.06", "O -0.05 -1.08 2.53", "O 2.71 -1.43 -0.01", "O -3.35 1.00 0.43", "O -2.67 -1.48 -0.10", "O 2.53 -1.47 -2.60", "O -2.09 0.97 3.19", "O -2.79 -1.44 2.53", "O -0.25 -1.14 -2.67"], "next_state_found": {"method": "HSE06", "higher_by_eV": {"HSE06": 0.06}, "net_spin_μB": 0, "structure": "One Y lies on a 7-fold site of Hf, with 7 O at 2.12 to 2.37 Å. One Mg lies on a 7-fold site of Hf, with 7 O at 2.06 to 2.49 Å. Those two atoms are 3.60 Å apart."}}], "search": {"charges_tried": [-7, -6, -5, -4, -3, -2, -1, 0, 1, 2], "r2SCAN_relaxations_in_the_small_cell": 510, "r2SCAN_relaxations_in_the_main_cell": 63, "HSE06_relaxations": 54}, "host_crystal": {"lattice": "relaxed in r²SCAN", "primitive_cell_Å": ["0.0000 5.0304 0.0000", "0.0000 0.0000 5.0591", "5.2463 0.0000 0.0000"], "atoms_Å": ["Hf 0.1704 1.1720 0.0018", "Hf 5.0759 3.8585 2.5313", "Hf 2.4527 1.1720 2.5313", "Hf 2.7936 3.8585 0.0018", "O 0.6975 2.1630 1.8247", "O 4.5489 2.8675 4.3542", "O 1.9257 2.1630 4.3542", "O 3.3206 2.8675 1.8247", "O 1.2181 4.8348 3.7957", "O 4.0283 0.1956 1.2662", "O 1.4051 4.8348 1.2662", "O 3.8412 0.1956 3.7957"], "static_permittivity_in_r2SCAN_xx_yy_zz": [19.2, 23.7, 22.0], "supercells": {"small": {"atoms": 96, "nearest_image_Å": 10.5}, "main": {"atoms": 144, "nearest_image_Å": 12.4, "matrix": [[-2, 1, -1], [1, -2, -1], [-1, -2, 1]], "k_point": [0.188, 0.187, -0.25]}, "large": {"atoms": 312, "nearest_image_Å": 16}}}, "notes_on_the_results": {"notes_with_values_in_HSE06_unless_they_name_another_method": ["In HSE06 this host's cell holds several electrons about 0.5 eV under the conduction band even around isovalent Zr, so a level within 0.7 eV of that band may be partly the host's own.", "As the cell gives it, Mg_Hf–Y_Hf would also take the charge -5 within 0.7 eV of the conduction band. That isn't counted, as those electrons may be the host's own, and so may those of any level as near to that band.", "Mg_Hf–Y_Hf(+1) has a state in which atoms of the host have joined or left their sites to take the further holes, which isn't counted. It would lie under the less positive charges for a Fermi level below 0.46 eV.", "Mg_Hf(+1) has more bonds between the host's anions than at -2, so its further holes may be held by the rearranged host as much as by the defect.", "Mg_Hf(0) has more of the host's atoms off their sites than at -2, so its further carriers may be held by the rearranged host as much as by the defect.", "As the cell gives it, Mg_Hf would also take the charge -4 and -6 within 0.7 eV of the conduction band. That isn't counted, as those electrons may be the host's own, and so may those of any level as near to that band.", "Mg_Hf(+1) has a state in which atoms of the host have joined or left their sites to take the further holes, which isn't counted. It would lie under the less positive charges for a Fermi level below 0.99 eV. The state that is given lies 0.23 eV above it.", "Mg_Hf(+2) has a state in which atoms of the host have joined or left their sites to take the further holes, which isn't counted. It would lie under the less positive charges for a Fermi level below 1.16 eV.", "As the cell gives it, Y_Hf would also take the charge -5 within 0.7 eV of the conduction band. That isn't counted, as those electrons may be the host's own, and so may those of any level as near to that band.", "Y_Hf(+1) has a state in which atoms of the host have joined or left their sites to take the further holes, which isn't counted. It would lie under the less positive charges for a Fermi level below 0.81 eV. The state that is given lies 0.58 eV above it.", "Y_Hf(+2) has a state in which atoms of the host have joined or left their sites to take the further holes, which isn't counted. It would lie under the less positive charges for a Fermi level below 0.64 eV.", "In HSE06 the host traps a hole by itself, 0.30 eV from the band's edge, so a further one that a defect holds no more than 0.05 eV deeper isn't counted."]}, "run_times": ["search of many r²SCAN relaxations, four at a time, in the small cell, 13 runs (96 atoms): 1,218 to 4,261 s each on 16 vCPUs (AMD EPYC).", "r²SCAN relaxation, in the main cell, 64 runs: 77 to 725 s each on 8 vCPUs (AMD EPYC, Intel Xeon).", "HSE06 band edges, in the primitive cell (12 atoms): 27 s on 32 vCPUs (AMD EPYC).", "r²SCAN band edges, in the primitive cell, 2 runs (12 atoms): 8 to 29 s each on 32 vCPUs (AMD EPYC).", "HSE06 relaxation, in the main cell, 55 runs: 7 to 38 s each on one H100.", "r²SCAN relaxation, in the large cell, 6 runs: 5 to 28 s each on one H100.", "PBE0 relaxation, in the main cell, 6 runs: 6 to 19 s each on one H100.", "PBE0 band edges, in the primitive cell (12 atoms): 25 s on 32 vCPUs (AMD EPYC)."]}